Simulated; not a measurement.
{"material": "amorphous Si₅₅Mg₄₅ oxynitride with 10% N", "family": "silicate glasses and oxynitrides", "design": {"base": "Si", "second": "Mg", "second_percent": 45, "third": null, "third_percent": 0, "fourth": null, "fourth_percent": 0, "nitrogen": 10}, "nominal_atomic_percent": {"Mg": 18.17, "N": 5.96, "O": 53.65, "Si": 22.21}, "method": "One cell of this glass, which learned potentials quenched from the melt and DFT then relaxed. One cell's values scatter about the glass's. Springs kept the hot anions from pairing. So fast a quench leaves more disorder than a real glass has, and the composition may really crystallise or unmix. VASP then calculated the cells in r²SCAN+rVV10 at one k-point, without spin. A cell counts as relaxed if no force is over 0.15 eV/Å. A learned potential proposes how the ions follow a strain or a field, and directions in which it slides are pinned. That can leave one cell's modulus a fifth too high. The moduli are Voigt's averages, an upper bound. Neighbours are counted within 1.32 times the cation's usual distance to its three nearest anions, and their means are over the cations. The mean bond length averages each kind of bond's median. The formation energy is from the elements' crystals and molecules, whose runs had their own cutoff and k-meshes, with no correction. The electrons' responses are plain r²SCAN's. The spectrum is of independent electrons on a finer mesh, with the empty bands raised by HSE06's shift. Tauc's line is fitted where α is 30,000 to 200,000 per cm, and no gap is given where it ends well below the cells' lowest transitions. The index is at 633 nm, from ε∞ in a finite field, with that spectrum's dispersion.", "check_against_measurements": {"summary": "Against measurements on dense films and bulk glasses of oxides and oxynitrides, this method's mean error, and its root-mean-square error in a change, were: density 1% low and 5% (45 cases); Young's modulus 18% low and 21% (29 cases); index 1% high and 3% (34 cases); dielectric constant κ 3% low and 37% (76 cases); Tauc gap 13% low and 23% (31 cases, and 1 with no value). Over amorphous materials of all sorts, they were 1% high and 2% for 50 bond lengths, and 1% high and 13% for 53 coordination numbers. No formation energy or thermal conductivity was compared.", "properties": {"density": {"bar": "met", "least_change_taken_as_resolved": "12%"}, "Young's modulus": {"bar": "missed, with an error in a change of 21% (23% among films), against a bar of 11% and 64% for predicting no change", "least_change_taken_as_resolved": "26%"}, "refractive index": {"bar": "missed, with an error in a change of 4.1% among films, against a bar of 3.5% and 19% for predicting no change", "least_change_taken_as_resolved": "7%"}, "dielectric constant κ": {"bar": "missed, with an error in a change of 37% (45% among films), against a bar of 15% and 90% for predicting no change", "least_change_taken_as_resolved": "45%"}, "Tauc gap": {"bar": "missed, with an error in a change of 23%, against a bar of 9% and 39% for predicting no change", "least_change_taken_as_resolved": "26%"}, "mean bond length": {"bar": "missed, with an error in a change of 2.7% among films, against a bar of 2% and 22% for predicting no change", "least_change_taken_as_resolved": "4%"}, "mean coordination number": {"bar": "missed, with an error in a change of 13% (15% among films), against a bar of 10% and 69% for predicting no change", "least_change_taken_as_resolved": "17%"}}}, "atoms_in_the_cell": {"Mg": 18, "N": 6, "O": 53, "Si": 22}, "density_g_per_cm3": 2.743, "youngs_modulus_gpa": 100.959, "mean_coordination": 4.375, "mean_bond_length_angstrom": 1.846, "formation_energy_ev_per_atom": -2.783, "static_dielectric_constant": 7.092, "refractive_index": 1.619, "tauc_gap_ev": 5.694, "bulk_modulus_gpa": 75.135, "shear_modulus_gpa": 39.559, "electronic_dielectric_constant": 2.581, "hse06_gap_between_levels_at_gamma_ev": 4.87, "failures": [], "structure_from_the_learned_potential": {"cubic_cell_side_angstrom": 10.665, "positions_angstrom": {"Mg": [[3.554, 9.321, 7.181], [5.848, 8.802, 1.943], [9.362, 0.972, 8.986], [4.004, 1.893, 1.303], [9.371, 5.797, 2.881], [9.22, 8.469, 4.037], [4.119, 7.318, 4.96], [1.535, 7.332, 9.458], [5.615, 3.422, 4.262], [10.469, 1.305, 5.594], [9.887, 4.997, 8.152], [3.672, 1.123, 8.667], [6.874, 7.818, 6.791], [6.664, 4.135, 1.443], [6.178, 5.168, 7.031], [7.385, 1.35, 1.171], [0.15, 0.472, 2.765], [0.867, 7.23, 6.607]], "N": [[5.492, 8.079, 0.035], [7.901, 9.374, 5.662], [9.428, 4.075, 1.743], [2.177, 8.769, 2.987], [4.208, 10.378, 1.867], [10.068, 0.03, 7.265]], "O": [[9.623, 3.231, 9.627], [2.315, 4.199, 2.299], [1.901, 5.996, 7.895], [1.102, 4.202, 4.594], [2.481, 8.511, 5.637], [9.616, 9.673, 2.399], [5.293, 8.979, 6.169], [5.406, 7.491, 3.461], [7.987, 7.108, 3.205], [7.477, 2.589, 2.744], [10.312, 6.681, 9.205], [3.266, 5.601, 0.199], [10.305, 5.63, 6.35], [6.263, 0.791, 6.283], [9.567, 8.919, 10.513], [5.15, 2.179, 8.27], [0.666, 0.505, 9.434], [2.841, 1.627, 10.394], [6.755, 6.346, 5.481], [1.52, 10.661, 1.312], [2.809, 8.697, 0.194], [2.532, 6.283, 3.867], [7.969, 6.997, 10.29], [3.821, 4.066, 4.548], [7.748, 2.01, 8.194], [4.25, 6.153, 6.517], [0.887, 10.626, 4.531], [1.374, 6.601, 1.48], [6.246, 6.814, 8.312], [4.819, 1.919, 3.11], [9.024, 0.691, 0.277], [6.333, 3.373, 6.182], [10.222, 8.391, 5.822], [4.279, 4.831, 8.721], [8.624, 8.419, 8.045], [5.984, 5.47, 10.624], [9.167, 4.3, 4.3], [10.266, 3.034, 6.453], [7.237, 2.929, 10.626], [6.381, 4.991, 3.189], [2.306, 0.341, 7.386], [7.266, 9.986, 1.305], [3.599, 7.53, 8.742], [4.25, 9.95, 8.963], [3.477, 10.66, 4.518], [0.471, 2.145, 0.889], [1.196, 8.775, 8.182], [4.743, 3.476, 0.616], [10.656, 7.079, 3.55], [7.871, 4.628, 8.385], [0.905, 4.505, 0.026], [5.993, 10.312, 3.929], [9.877, 1.881, 3.677]], "Si": [[1.468, 7.222, 3.003], [4.192, 8.629, 9.864], [3.503, 6.061, 7.905], [8.852, 9.879, 0.985], [6.398, 6.923, 9.91], [9.237, 9.296, 6.699], [8.981, 3.105, 3.118], [1.394, 1.087, 0.088], [2.515, 4.595, 3.921], [10.337, 3.52, 0.473], [6.306, 2.117, 7.202], [0.947, 10.349, 7.967], [2.176, 9.667, 4.511], [4.548, 4.731, 10.334], [7.937, 3.293, 9.244], [6.628, 6.463, 3.853], [2.766, 9.567, 1.593], [6.375, 10.047, 5.512], [1.978, 5.156, 1.048], [10.392, 4.29, 5.476], [9.145, 7.743, 9.481], [4.611, 0.354, 3.401]]}}, "structure_relaxed_by_dft": {"cubic_cell_side_angstrom": 10.636, "positions_angstrom": {"Mg": [[3.545, 9.296, 7.17], [5.842, 8.758, 1.944], [9.329, 0.976, 8.961], [3.975, 1.888, 1.304], [9.32, 5.806, 2.846], [9.192, 8.448, 4.035], [4.102, 7.313, 4.958], [1.533, 7.31, 9.43], [5.613, 3.405, 4.243], [10.456, 1.333, 5.592], [9.889, 4.951, 8.114], [3.654, 1.141, 8.632], [6.857, 7.803, 6.773], [6.637, 4.11, 1.434], [6.167, 5.16, 7.001], [7.359, 1.33, 1.171], [0.139, 0.491, 2.769], [0.872, 7.222, 6.591]], "N": [[5.469, 8.046, 0.038], [7.875, 9.349, 5.654], [9.399, 4.075, 1.737], [2.167, 8.737, 2.989], [4.197, 10.338, 1.85], [10.038, 0.051, 7.24]], "O": [[9.6, 3.218, 9.593], [2.31, 4.17, 2.302], [1.893, 5.969, 7.873], [1.093, 4.173, 4.593], [2.469, 8.488, 5.634], [9.599, 9.651, 2.412], [5.265, 8.949, 6.141], [5.356, 7.463, 3.446], [7.939, 7.122, 3.17], [7.448, 2.578, 2.739], [10.294, 6.636, 9.179], [3.272, 5.587, 0.203], [10.273, 5.649, 6.326], [6.212, 0.794, 6.25], [9.585, 8.874, 10.505], [5.134, 2.199, 8.24], [0.656, 0.502, 9.411], [2.828, 1.631, 10.362], [6.74, 6.343, 5.459], [1.515, 10.635, 1.322], [2.785, 8.66, 0.186], [2.52, 6.255, 3.878], [7.959, 6.979, 10.274], [3.817, 4.029, 4.552], [7.725, 2.0, 8.156], [4.247, 6.128, 6.486], [0.895, 10.626, 4.526], [1.369, 6.571, 1.482], [6.237, 6.799, 8.286], [4.814, 1.909, 3.095], [9.004, 0.681, 0.275], [6.336, 3.37, 6.147], [10.208, 8.387, 5.803], [4.278, 4.816, 8.694], [8.614, 8.405, 8.036], [5.983, 5.444, 10.592], [9.127, 4.315, 4.287], [10.217, 3.06, 6.467], [7.221, 2.912, 10.594], [6.369, 4.976, 3.17], [2.299, 0.342, 7.354], [7.255, 9.932, 1.3], [3.588, 7.518, 8.695], [4.234, 9.938, 8.943], [3.482, 10.623, 4.502], [0.453, 2.132, 0.901], [1.179, 8.75, 8.162], [4.74, 3.455, 0.624], [10.615, 7.052, 3.553], [7.847, 4.621, 8.35], [0.921, 4.475, 0.018], [5.991, 10.268, 3.902], [9.848, 1.897, 3.688]], "Si": [[1.457, 7.193, 3.006], [4.179, 8.606, 9.834], [3.497, 6.036, 7.874], [8.845, 9.839, 0.988], [6.388, 6.902, 9.887], [9.216, 9.285, 6.681], [8.948, 3.111, 3.112], [1.383, 1.085, 0.092], [2.511, 4.567, 3.926], [10.305, 3.512, 0.471], [6.292, 2.118, 7.17], [0.936, 10.326, 7.94], [2.168, 9.646, 4.504], [4.548, 4.706, 10.304], [7.913, 3.286, 9.21], [6.596, 6.452, 3.833], [2.751, 9.528, 1.588], [6.353, 10.018, 5.491], [1.985, 5.131, 1.048], [10.347, 4.303, 5.459], [9.14, 7.712, 9.46], [4.611, 0.342, 3.378]]}}, "run_times": ["melt and quench on the learned potential PET-MAD-S 1.6 (with VASP's single points, to correct its pressure), 6 runs (99 atoms): 2,606 to 4,234 s each on 4 vCPUs (Intel Xeon).", "r²SCAN+rVV10 relaxation in VASP, 6 runs (99 atoms): 233 to 387 s each on 16 vCPUs (AMD EPYC, Intel Xeon).", "r²SCAN response to a field in VASP, 4 runs (99 atoms): 833 to 1,129 s each on 16 vCPUs (AMD EPYC).", "r²SCAN+rVV10 force constants in VASP, 4 runs (99 atoms): 323 to 405 s each on 16 vCPUs (AMD EPYC, Intel Xeon).", "r²SCAN+rVV10 elastic constants in VASP, 6 runs (99 atoms): 532 to 994 s each on 16 vCPUs (AMD EPYC, Intel Xeon).", "HSE06 levels in VASP, 4 runs (99 atoms): 125 to 152 s each on 16 vCPUs (AMD EPYC, Intel Xeon).", "r²SCAN optical spectrum in VASP, 4 runs (99 atoms): 346 to 646 s each on 16 vCPUs (AMD EPYC, Intel Xeon)."]}